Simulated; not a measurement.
{"formula": "NiTiO3", "space_group": "R3c", "property": "surface energy and band edges", "of": {"face": "(1 0 -1 1)", "terminations": ["O, with Ti at 0.41 Å beneath it as cut", "O, with Ni at 0.33 Å, O at 0.65 Å and Ti at 1.19 Å beneath it as cut"]}, "method": {"name": "r²SCAN+U (U = 2.4 eV on Ni and 1.4 eV on Ti) on a slab", "program": "dft"}, "notes": ["The cut breaks 12.3 Ni–O (2.04 to 2.09 Å) and 12.3 Ti–O (1.86 to 2.14 Å) bonds per nm², for the two new faces together.", "The slab's two sides differ, so its energy and stress are their means, and any pair of numbers is in the order of the terminations.", "With a U, the d or f electrons at a face may have several states, and no other was sought.", "The slab is bare and stoichiometric. A learned potential (PET-OMat) chose its cut.", "The remaining notes are on the crystal's structure and ground state.", "In our tests on oxides of divalent Mn or Ni, the gap in r²SCAN with a U was mostly too narrow, by up to 1.8 eV.", "r²SCAN+U can choose the wrong magnetic order, or give one to a crystal that really has none."], "caution": "Some of these results are doubtful; see the notes after them.", "values": {"mean_surface_energy_J_per_m2": null, "ionisation_energy_eV": null, "electron_affinity_eV": null}, "structure": {"cell": {"a": 5.035, "c": 13.815}, "sites": [["Ni", "6a", 0, 0, 0], ["Ti", "6a", 0, 0, 0.2076], ["O", "18b", 0.0374, 0.3465, 0.2683]], "relaxed_in": "r²SCAN+U (U = 2.4 eV on Ni and 1.4 eV on Ti)", "starting_structure": "a calculated one from the Alexandria database", "slab": {"atoms": 50, "thickness_A": 20.8, "surface_cell": {"a": 5.03, "b": 5.45, "gamma": 117.5}}}, "ground_state": {"method": "r²SCAN+U", "program": "dft", "energy_above_hull_meV_per_atom": 10, "magnetic_order": "antiferromagnetic"}, "notes_on_the_results": {"notes": ["As cut, the slab has an electric field inside, from a polar cut or from charge that passes between its sides, and it wasn't relaxed. Another termination of this face needn't have one. Such a field tilts a slab's levels, and makes its energy depend on its thickness. So its figures are unreliable, and none is given as a value.", "The remaining notes are on the crystal's structure and ground state.", "The crystal lies 10 meV per atom above another structure of this formula, a measured one (COD 9007389) in space group R-3."], "on_the_method": {"known_error": "None applies, since it gives no value."}}, "run_times": {"this_property": ["The learned potential PET-OMat, first guess at the structure, which DFT may not use (10 atoms): 12 s on 4 vCPUs (AMD EPYC).", "The learned potential PET-OMat, screening and relaxations of candidate slabs, 5 runs (at most 96 atoms): from 76 s (1 face) to 5.9 min (13 faces) on 16 vCPUs, summing to 13 min.", "r²SCAN+U relaxation in a fixed cell, 4 runs (9 k-points, spin-polarised, cell with vacuum): from 67 s (50 atoms, 6 steps) to 3.1 min (70 atoms, 8 steps) on 16 vCPUs, summing to 7.3 min.", "r²SCAN+U single point, 20 runs (spin-polarised): from 8 s (20 atoms, 81 k-points) to 16 min (50 atoms, 110 k-points, cell with vacuum) on 16 vCPUs, summing to 63 min.", "r²SCAN+U single point, 4 runs (10 atoms, spin-polarised): from 15 s (96 k-points) to 37 s (120 k-points) on 4 vCPUs, summing to 98 s.", "r²SCAN+U single point (120 atoms, 49 k-points, spin-polarised, cell with vacuum): 24 min on 32 vCPUs (Intel Xeon).", "r²SCAN+U single point with band energies, 2 runs (70 atoms, 12 k-points, bands at 29 k-points, spin-polarised, cell with vacuum): 5.7 to 5.8 min each on 16 vCPUs (Intel Xeon).", "r²SCAN+U single point with band energies (10 atoms, 4×4×4 k-mesh, bands at 1 k-point, spin-polarised): 8 s on 4 vCPUs (Intel Xeon).", "HSE06 single point with band energies (10 atoms, 4×4×4 k-mesh, bands at 7 k-points, spin-polarised): 29 s on 16 vCPUs (AMD EPYC).", "HSE06 single point, 2 runs (50 atoms, 6 k-points, spin-polarised, cell with vacuum): 3.9 to 4.2 min each on 16 vCPUs.", "Together these used 40 vCPU-hours.", "These runs were for 7 cuts of its faces together."]}}